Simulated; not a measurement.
{"formula": "Zn2P2Se6", "space_group": "R-3", "property": "Seebeck coefficient against doping and temperature", "of": {"carriers": "electrons"}, "method": {"name": "Boltzmann equation at a constant relaxation time, on r²SCAN's bands with spin–orbit coupling and without rVV10", "program": "The DFT code and BoltzTraP2 26.3.1", "known_error": "In our only tests with gaps over 1 eV in r²SCAN, on three oxides and TiCoSb, whose gaps reach 2.2 eV, it fell short of all 14 measured coefficients, typically by a third."}, "notes": ["BoltzTraP2 interpolated the bands from 245 k-points that symmetry leaves distinct, and misses further points near the edges by about 1 meV.", "Each mass is that of one parabolic band with as many electrons and the same conductivity or Seebeck coefficient.", "The values without an axis are for grains of all orientations side by side.", "While one sign of carrier conducts, the coefficient depends on how the relaxation time changes with energy, and not on its length. The second set of values has scattering in proportion to the density of states, which in doped crystals missed measurements by more, nearly always falling short, and sometimes had the wrong sign.", "Doping only moves the Fermi level in the static crystal's bands, which is crude at 10²¹ per cm³. Phonon drag and polarons are left out, and whether the crystal can be so doped or so heated isn't calculated.", "The remaining notes are on the crystal's structure and ground state.", "The gap in r²SCAN+rVV10 is typically 20 to 30% too narrow, by our tests."], "caution": "Some of these results are doubtful; see the notes after them.", "structure": {"cell": {"a": 6.277, "c": 20.019}, "sites": [["Zn", "6c", 0, 0, 0.1675], ["P", "6c", 0, 0, 0.4445], ["Se", "18f", 0.0035, 0.3313, 0.917]], "relaxed_in": "r²SCAN+rVV10", "starting_structure": "a calculated one from the Open Quantum Materials Database"}, "values": {"net_doping_per_cm3": [1e+18, 1e+19, 1e+20, 1e+21], "seebeck_coefficient_microvolt_per_K": {"300 K": [-317, -139, -41, -46], "600 K": [-414, -225, -106, -89], "900 K": [-506, -316, -178, -121]}, "seebeck_coefficient_with_scattering_by_density_of_states_microvolt_per_K": {"300 K": [-265, -98, -4, 16], "600 K": [-353, -165, -18, 62], "900 K": [-415, -222, -56, 60]}, "seebeck_coefficient_by_axis_microvolt_per_K": {"a": {"300 K": [-317, -139, -42, -47], "600 K": [-414, -226, -109, -91], "900 K": [-509, -319, -182, -124]}, "c": {"300 K": [-318, -139, -34, -20], "600 K": [-409, -218, -78, -43], "900 K": [-480, -287, -132, -67]}}, "conductivity_over_relaxation_time_1e18_per_ohm_m_s": {"300 K": [0.13, 1.3, 10, 47], "600 K": [0.12, 1.2, 8.9, 43], "900 K": [0.095, 0.92, 7.2, 38]}, "conductivity_over_relaxation_time_by_axis_1e18_per_ohm_m_s": {"a": {"300 K": [0.18, 1.7, 14, 67], "600 K": [0.16, 1.6, 12, 61], "900 K": [0.13, 1.3, 9.9, 54]}, "c": {"300 K": [0.038, 0.37, 2.7, 6.0], "600 K": [0.034, 0.33, 2.3, 5.7], "900 K": [0.025, 0.24, 1.7, 5.1]}}, "undoped_seebeck_coefficient_microvolt_per_K": {"900 K": -547}, "undoped_seebeck_coefficient_with_scattering_by_density_of_states_microvolt_per_K": {"900 K": -915}, "undoped_seebeck_coefficient_by_axis_microvolt_per_K": {"a": {"900 K": -517}, "c": {"900 K": -928}}, "undoped_conductivity_over_relaxation_time_1e18_per_ohm_m_s": {"900 K": 0.00026}, "undoped_conductivity_over_relaxation_time_by_axis_1e18_per_ohm_m_s": {"a": {"900 K": 0.00036}, "c": {"900 K": 5.6e-05}}, "undoped_carriers_of_each_sign_per_cm3": {"900 K": 2100000000000000.0}, "fermi_level_above_the_conduction_band_bottom_eV": {"300 K": [-0.03, 0.06, 0.27, 0.49], "600 K": [-0.12, 0.02, 0.23, 0.46], "900 K": [-0.24, -0.06, 0.16, 0.42]}, "conductivity_mass_in_electron_masses": {"300 K": [0.21, 0.22, 0.28, 0.6], "600 K": [0.23, 0.24, 0.32, 0.66], "900 K": [0.3, 0.31, 0.39, 0.75]}, "seebeck_mass_in_electron_masses": {"300 K": [0.25, 0.25, 0.3, 1.5], "600 K": [0.27, 0.28, 0.42, 1.6], "900 K": [0.37, 0.39, 0.57, 1.5]}, "highest_power_factor_over_relaxation_time_1e10_W_per_m_K2_s": {"300 K": 10, "600 K": 33, "900 K": 55}, "doping_at_that_power_factor_per_cm3": {"300 K": 5e+20, "600 K": 1e+21, "900 K": 1e+21}, "seebeck_coefficient_at_that_power_factor_microvolt_per_K": {"300 K": -58, "600 K": -89, "900 K": -121}, "with_a_coefficient_of_at_least_100_microvolt_per_K": {"highest_power_factor_over_relaxation_time_1e10_W_per_m_K2_s": {"300 K": 2.5, "600 K": 30}, "doping_at_that_power_factor_per_cm3": {"300 K": 1e+19, "600 K": 6e+20}, "seebeck_coefficient_at_that_power_factor_microvolt_per_K": {"300 K": -134, "600 K": -100}}, "gap_of_these_bands_eV": 1.69}, "ground_state": {"method": "r²SCAN+rVV10", "program": "dft", "energy_above_hull_meV_per_atom": 0, "magnetic_order": "none"}, "notes_on_the_results": {"notes": ["The bands have a gap of 1.69 eV, against a gap of 1.70 eV without spin–orbit coupling.", "Within 0.3 eV of their bottom, the conduction bands have minima at Γ (one valley).", "The undoped values hang on the gap, and the coefficient above all on the assumption that electrons and holes have the same relaxation time. At 900 K they hold only for a perfect crystal, since a real one's defects can outnumber so few carriers. At 900 K the coefficient can be tens of μV/K off, since the sums count no state over 18 kT from the Fermi level. At 300 and 600 K the gap is too wide for the sums to give them.", "The highest power factor is sought among the dopings of 10¹⁷ to 10²¹ per cm³ that give the coefficient the carriers' own sign, and leave the Fermi level within 0.5 eV of the gap. At 600 and 900 K it is still rising at one of those limits. At 300 and 600 K its coefficient is under 100 μV/K in size, so the carriers' own conduction of heat would leave a poor thermoelectric.", "The remaining notes are on the crystal's structure and ground state.", "An estimate puts this formula's other structure higher. It rests on a stored DFT result in the DFT code's r²SCAN, shifted by a fit to the scale of the DFT code's r²SCAN+rVV10. Only the shift depends on a structure that a learned potential relaxed."]}, "run_times": {"this_property": ["r²SCAN single point, 2 runs (10 atoms): 6 s (50 k-points) and 11 s (196 k-points) on 4 vCPUs (AMD EPYC).", "r²SCAN single point with band energies, 4 runs (10 atoms, 50 k-points): from 6 s (bands at 15 k-points) to 14 s (bands at 64 k-points) on 4 vCPUs (AMD EPYC), summing to 37 s.", "r²SCAN+SOC single point with band energies, 3 runs (10 atoms, 50 k-points): from 15 s (bands at 96 k-points) to 57 s (bands at 142 k-points) on 16 vCPUs, summing to 92 s.", "BoltzTraP2, band interpolation and Boltzmann transport (10 atoms, 9 bands, 245 irreducible k-points): 6 s on 4 vCPUs (AMD EPYC).", "BoltzTraP2, band interpolation and search for valleys (10 atoms, 9 bands, 245 irreducible k-points): 3 s on 4 vCPUs (AMD EPYC).", "Together these used 29 vCPU-minutes."]}}